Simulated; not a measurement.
{"material": "amorphous SiO₂/largely crystalline HfO₂ with an oxide layer of 50% Dy and 50% Gd, at 3.6×10¹⁴ cations/cm²", "family": "thinner and thicker dipole layers between amorphous silica and largely crystalline hafnia", "design": {"dopant": "Dy", "codopant": "Gd", "share": 50, "cations": 4}, "added_cations_1e14_per_cm2": {"Dy": 1.81, "Gd": 1.81}, "method": "Learned potentials made this structure. NEP89 quenched the two films, and PET-MAD relaxed them, and then, with every mass set to 25 u, melted the middle of the stack at 5000 K, held it at 3200 K for 4.5 ps, cooled it to 1400 K in 9 ps and then to 100 K, and relaxed it. r²SCAN in VASP at 420 eV (PAW, Γ point, dipole correction) then relaxed it for up to 12 steps, towards 0.12 eV/Å. Atoms tagged 0 stayed where the potentials put them, and those tagged 2 moved as one body. A threshold shift is the vacuum step of a blank, which is the same stack with a layer of HfO₂, less this stack's. The learned potential is poor for open 4f shells, so it melted Y in place of Dy, and only the DFT relaxation tells the two apart. There Dy is trivalent, with its 4f electrons held in the core, so their levels are left out of the gap. The learned potential is poor for open 4f shells, so it melted Y in place of Gd, and only the DFT relaxation tells the two apart. There Gd is trivalent, with its 4f electrons held in the core, so their levels are left out of the gap. Our DFT code has no PAW file of Eu, Gd or Yb with 4f in the core, so VASP calculated these cells. The undoped ones are our DFT code's. The blank's layer has as many cations as this one. What HSE06 adds to the blank is taken from a blank with eight. No cell was tested for whether bonds still join the silica to the hafnia.", "check_against_measurements": "At this dose the method failed its check. With La, Al and Y, mean shifts from the blank were 0.165 V off, where predicting no shift gives 0.166, though the three came out in the measured order. From the stack with no layer, which wasn't the check's zero, they were 0.05 V off. The measured values were interpolated or scaled from other doses, and the other elements and quantities are unchecked at this one. Measured with Dy alone, in other stacks: about −0.25 V from a 1 nm cap, of which an unknown share reached the interface (Van Elshocht et al., Journal of Vacuum Science and Technology B 27, 209, 2009). Measured with Gd alone, in other stacks: about −0.35 V from a cap of unknown dose, though +0.11 V without the gate's silicon overlayer (Caraveo-Frescas et al., Applied Physics Letters, 2012).", "limits": "There is no silicon channel, gate metal or fixed charge, and the layer was put at the interface by hand. The potentials have no explicit long-range electrostatics. PET-MAD's energies favour large dipoles more than r²SCAN's do, so it probably exaggerates differences between layers. The slab's free faces can set its gap. The melt's height is fixed by an assumed volume for each oxide, which the added thickness mostly repeats.", "note": "This is one small glass. Its step scatters from glass to glass by 0.6 to 1.2 V, depending on the layer, so only the mean of many is a prediction. A state's shares are of its weight inside VASP's PAW spheres, and another division would give other shares.", "caution": "Some of these results are doubtful; see the notes after them.", "zero_of_the_shifts": "The blank only adds HfO₂ to HfO₂, which should shift nothing, yet its vacuum step lies 0.21 ± 0.05 V from that of the stack with no layer, for an unknown cause. So the zero of these shifts is unsure by about that much, and those from the blank were mostly more negative than the measured ones.", "threshold_shift_of_all_cells_V": {"mean": -0.305, "standard_error": 0.072, "cells": 127, "mean_from_the_stack_with_no_layer": -0.09}, "r2SCAN": {"vacuum_step_hafnia_less_silica_eV": -1.364, "slab_gap_eV": 4.456, "highest_filled_state_shares": {"O": 0.94, "Si": 0.01, "Hf": 0.01, "Gd": 0.03, "Dy": 0.01}, "lowest_empty_state_shares": {"O": 0.16, "Si": 0.0, "Hf": 0.82, "Gd": 0.02, "Dy": 0.0}, "threshold_shift_V": -0.479, "largest_force_left_eV_per_angstrom": 0.209, "dopants": {"Dy": {"effective_coordination_number": 4.94, "oxygen_bond_angstrom": 2.284, "share_of_its_oxygens_on_Si": 0.55, "share_of_its_oxygens_on_Hf": 0.73}, "Gd": {"effective_coordination_number": 5.11, "oxygen_bond_angstrom": 2.305, "share_of_its_oxygens_on_Si": 0.3, "share_of_its_oxygens_on_Hf": 0.8}}, "Si_O_Si_bridges": 42, "oxygens_on_one_Si": 12, "O_O_bonds": 0}, "structure_from_the_learned_potentials": {"cell_angstrom": [10.5, 10.5, 28.0], "elements": "O Si O Si O O O Si Si Si Si O O O O O O O Si O O O O O O O O Si Si O O O Si Si Si Si O O O O O Si O Si Si O O Si O O O Si Si Si O O Si O O O O O O O O O O Si Si O O Si O O O Hf Hf O O O O Hf Hf O O Hf O O O Hf Hf O Hf O O O O O O Hf Hf Hf O Hf Hf O O O O O O O O O Hf Hf Hf O O O O Hf Hf O O O Hf O O Hf O Hf Hf O Hf O O O O Hf O O O O O Gd O Gd O O O Dy O Dy", "tags": "0001110010001000011100110010001011000011000011100001111111001111101111101221112211222212211111211122221112111111111222212222221111212121221222221111111111", "positions_angstrom": [[5.39, 8.342, 5.941], [2.246, 3.444, 6.024], [2.34, 6.485, 8.008], [3.554, 9.053, 10.932], [9.246, 5.183, 10.834], [7.957, 7.647, 12.08], [1.194, 2.421, 5.307], [0.856, 8.887, 6.523], [7.963, 4.44, 10.164], [4.861, 2.137, 6.639], [2.404, 6.354, 6.379], [0.125, 1.775, 7.632], [8.733, 10.02, 13.085], [1.341, 10.381, 6.085], [5.27, 7.155, 8.256], [6.27, 3.005, 6.651], [5.158, 4.375, 8.499], [3.436, 3.773, 10.253], [2.053, 1.078, 11.204], [3.467, 4.723, 12.902], [3.773, 2.955, 5.732], [7.704, 4.504, 8.535], [7.584, 0.71, 15.155], [1.944, 3.839, 15.335], [3.962, 6.274, 6.011], [1.108, 8.76, 8.12], [2.518, 8.096, 10.165], [6.443, 4.4, 7.504], [5.823, 9.786, 6.554], [7.312, 9.922, 5.965], [7.359, 0.33, 10.297], [1.628, 7.661, 5.784], [2.745, 3.914, 11.741], [7.014, 1.761, 10.975], [0.986, 2.712, 8.612], [5.941, 8.342, 9.112], [6.418, 5.698, 6.512], [5.719, 9.681, 8.183], [3.342, 0.138, 10.715], [3.412, 8.722, 12.568], [4.353, 1.982, 8.19], [0.433, 1.247, 6.128], [5.031, 0.62, 6.081], [8.786, 10.09, 6.518], [9.19, 8.719, 12.19], [5.075, 8.578, 10.504], [5.823, 6.501, 12.92], [1.553, 7.498, 9.022], [9.752, 8.802, 6.255], [9.444, 0.815, 5.666], [1.853, 4.984, 5.689], [0.938, 2.496, 15.264], [0.26, 5.106, 10.33], [7.319, 6.154, 12.379], [8.106, 2.871, 10.545], [9.469, 9.298, 10.661], [7.429, 0.335, 13.604], [5.609, 2.371, 10.434], [0.121, 3.906, 9.259], [8.699, 10.322, 8.133], [7.514, 8.302, 9.375], [6.876, 5.266, 11.048], [7.068, 1.564, 12.588], [0.449, 6.591, 9.72], [1.473, 1.731, 9.816], [2.088, 3.343, 7.623], [1.328, 4.73, 11.467], [8.324, 9.726, 9.597], [4.611, 3.105, 9.374], [8.213, 5.482, 13.543], [6.178, 9.815, 13.527], [5.295, 6.881, 6.654], [0.708, 4.01, 19.014], [7.726, 0.553, 22.689], [7.398, 9.303, 20.876], [4.564, 5.822, 18.601], [7.136, 0.787, 17.088], [3.487, 7.602, 18.626], [10.167, 0.558, 22.638], [4.87, 9.309, 20.68], [2.123, 7.38, 15.071], [2.028, 4.06, 17.467], [1.036, 4.053, 21.164], [2.475, 4.051, 22.691], [4.916, 7.557, 22.638], [8.872, 5.803, 22.264], [3.499, 0.478, 18.82], [7.726, 4.053, 22.693], [2.149, 2.303, 20.877], [9.791, 2.339, 18.554], [4.697, 9.322, 18.499], [1.534, 0.967, 15.16], [7.193, 4.042, 17.472], [6.154, 9.462, 17.044], [2.476, 0.552, 22.691], [6.021, 0.643, 19.004], [8.42, 5.526, 16.63], [0.751, 0.611, 18.958], [7.398, 2.304, 20.877], [3.621, 5.802, 22.266], [3.622, 9.301, 22.264], [6.286, 4.054, 21.166], [10.15, 3.065, 14.52], [2.044, 7.627, 17.108], [9.784, 5.898, 18.462], [2.148, 9.303, 20.876], [5.764, 5.483, 16.987], [5.988, 7.476, 18.92], [5.87, 2.416, 17.038], [5.027, 7.473, 15.269], [3.082, 2.291, 17.192], [6.006, 4.042, 19.101], [0.562, 5.744, 16.939], [8.756, 0.351, 18.314], [4.569, 2.272, 18.621], [1.035, 0.553, 21.165], [8.872, 2.303, 22.266], [10.167, 4.058, 22.635], [10.121, 2.31, 20.68], [3.129, 5.735, 17.005], [7.727, 7.553, 22.69], [1.036, 7.553, 21.163], [8.871, 9.303, 22.265], [2.476, 7.551, 22.689], [10.12, 9.312, 20.679], [10.12, 5.812, 20.679], [9.967, 9.254, 18.574], [10.443, 8.094, 12.976], [8.709, 4.173, 18.87], [5.162, 8.217, 13.496], [2.148, 5.801, 20.876], [2.051, 0.514, 17.311], [6.286, 7.553, 21.165], [0.578, 2.421, 16.954], [6.285, 0.552, 21.164], [0.742, 7.51, 18.969], [7.399, 5.802, 20.878], [10.167, 7.558, 22.635], [3.486, 4.08, 18.907], [3.621, 2.302, 22.266], [4.871, 2.308, 20.682], [4.916, 4.057, 22.637], [4.917, 0.554, 22.637], [4.87, 5.811, 20.681], [8.764, 7.695, 18.134], [9.816, 5.15, 14.851], [2.475, 2.354, 12.147], [6.857, 7.369, 16.818], [8.406, 2.472, 17.083], [1.186, 0.109, 12.12], [3.208, 9.392, 16.895], [3.556, 5.669, 14.796], [0.663, 9.283, 16.961], [1.436, 9.365, 13.804]]}, "structure_after_r2SCAN": {"cell_angstrom": [10.5, 10.5, 28.0], "elements": "O Si O Si O O O Si Si Si Si O O O O O O O Si O O O O O O O O Si Si O O O Si Si Si Si O O O O O Si O Si Si O O Si O O O Si Si Si O O Si O O O O O O O O O O Si Si O O Si O O O Hf Hf O O O O Hf Hf O O Hf O O O Hf Hf O Hf O O O O O O Hf Hf Hf O Hf Hf O O O O O O O O O Hf Hf Hf O O O O Hf Hf O O O Hf O O Hf O Hf Hf O Hf O O O O Hf O O O O O Gd O Gd O O O Dy O Dy", "tags": "0001110010001000011100110010001011000011000011100001111111001111101111101221112211222212211111211122221112111111111222212222221111212121221222221111111111", "positions_angstrom": [[5.39, 8.342, 5.941], [2.246, 3.444, 6.024], [2.34, 6.485, 8.008], [3.523, 9.12, 10.868], [9.248, 5.212, 10.832], [7.561, 7.686, 12.142], [1.194, 2.421, 5.307], [0.856, 8.887, 6.523], [8.013, 4.412, 10.127], [4.861, 2.137, 6.639], [2.404, 6.354, 6.379], [0.125, 1.775, 7.632], [8.814, 9.918, 12.97], [1.341, 10.381, 6.085], [5.27, 7.155, 8.256], [6.27, 3.005, 6.651], [5.158, 4.375, 8.499], [3.432, 3.653, 10.255], [2.019, 1.02, 11.13], [3.545, 4.571, 12.848], [3.773, 2.955, 5.732], [7.704, 4.504, 8.535], [7.75, 0.576, 14.968], [1.596, 3.948, 14.861], [3.962, 6.274, 6.011], [1.108, 8.76, 8.12], [2.56, 8.107, 10.109], [6.443, 4.4, 7.504], [5.823, 9.786, 6.554], [7.312, 9.922, 5.965], [7.438, 0.283, 10.316], [1.628, 7.661, 5.784], [2.737, 3.813, 11.739], [7.148, 1.777, 10.897], [0.986, 2.712, 8.612], [5.941, 8.342, 9.112], [6.418, 5.698, 6.512], [5.719, 9.681, 8.183], [3.366, 0.194, 10.586], [3.46, 8.801, 12.478], [4.353, 1.982, 8.19], [0.433, 1.247, 6.128], [5.031, 0.62, 6.081], [8.786, 10.09, 6.518], [9.039, 8.53, 12.139], [5.096, 8.604, 10.524], [5.534, 6.338, 12.763], [1.553, 7.498, 9.022], [9.752, 8.802, 6.255], [9.444, 0.815, 5.666], [1.853, 4.984, 5.689], [0.662, 2.563, 14.764], [0.274, 5.09, 10.343], [7.058, 6.034, 12.329], [8.251, 2.838, 10.395], [9.425, 9.048, 10.622], [7.558, 0.372, 13.412], [5.727, 2.372, 10.383], [0.121, 3.906, 9.259], [8.699, 10.322, 8.133], [7.508, 8.258, 9.327], [6.84, 5.162, 10.965], [7.351, 1.701, 12.5], [0.489, 6.582, 9.765], [1.429, 1.71, 9.788], [2.088, 3.343, 7.623], [1.33, 4.683, 11.485], [8.345, 9.664, 9.571], [4.652, 3.081, 9.375], [7.996, 5.462, 13.465], [6.206, 10.044, 13.151], [5.295, 6.881, 6.654], [0.501, 4.134, 18.463], [7.496, 0.666, 22.129], [7.168, 9.416, 20.316], [4.404, 5.905, 18.043], [6.956, 0.895, 16.742], [3.309, 7.684, 18.117], [9.936, 0.671, 22.078], [4.639, 9.423, 20.12], [2.045, 7.432, 14.657], [1.829, 4.166, 16.921], [0.805, 4.166, 20.605], [2.245, 4.165, 22.131], [4.686, 7.671, 22.078], [8.641, 5.917, 21.705], [3.311, 0.612, 18.267], [7.496, 4.166, 22.133], [1.918, 2.416, 20.317], [9.577, 2.47, 18.04], [4.458, 9.428, 17.967], [1.294, 1.035, 14.708], [7.033, 4.178, 16.913], [5.951, 9.608, 16.628], [2.246, 0.666, 22.131], [5.797, 0.781, 18.521], [8.315, 5.674, 16.234], [0.579, 0.68, 18.418], [7.168, 2.418, 20.318], [3.39, 5.916, 21.706], [3.391, 9.415, 21.705], [6.055, 4.168, 20.606], [9.903, 3.143, 13.978], [1.855, 7.68, 16.667], [9.572, 6.007, 17.943], [1.918, 9.416, 20.316], [5.553, 5.594, 16.325], [5.793, 7.542, 18.371], [5.694, 2.516, 16.537], [5.072, 7.832, 14.764], [2.874, 2.404, 16.645], [5.811, 4.215, 18.524], [0.424, 5.911, 16.464], [8.578, 0.491, 17.914], [4.358, 2.4, 18.062], [0.804, 0.667, 20.605], [8.642, 2.417, 21.706], [9.936, 4.172, 22.075], [9.89, 2.424, 20.121], [2.965, 5.83, 16.512], [7.496, 7.666, 22.13], [0.806, 7.667, 20.603], [8.641, 9.416, 21.705], [2.245, 7.665, 22.129], [9.89, 9.426, 20.119], [9.889, 5.925, 20.12], [9.8, 9.382, 18.027], [10.201, 7.752, 12.943], [8.498, 4.285, 18.365], [5.373, 8.358, 12.945], [1.918, 5.915, 20.316], [1.853, 0.638, 16.79], [6.055, 7.667, 20.605], [0.349, 2.49, 16.46], [6.055, 0.666, 20.604], [0.558, 7.66, 18.448], [7.168, 5.916, 20.319], [9.937, 7.672, 22.076], [3.291, 4.179, 18.356], [3.391, 2.416, 21.707], [4.64, 2.422, 20.122], [4.686, 4.171, 22.078], [4.686, 0.668, 22.077], [4.639, 5.925, 20.121], [8.602, 7.85, 17.672], [9.957, 5.336, 14.324], [2.362, 2.268, 12.13], [6.764, 7.527, 16.313], [8.192, 2.59, 16.615], [1.181, -0.092, 11.902], [2.976, 9.485, 16.409], [3.819, 5.942, 14.433], [0.45, 9.344, 16.349], [1.235, 9.306, 13.722]]}, "notes_on_the_results": {"known_limit": "Where our DFT code holds a lanthanide's 4f shell in the core, it uses pslibrary's PAW files with an added f projector. That projector was set by agreement with VASP, so a repeat in VASP isn't wholly independent. "}, "run_times": ["melt and quench of 2 cells with the learned potential PET-MAD, 64 runs (154 atoms): 1,922 to 4,210 s each on 4 vCPUs (AMD EPYC, Intel Xeon).", "r²SCAN relaxation in VASP, 128 runs (154 atoms): 624 to 10,352 s each on 16 vCPUs (AMD EPYC, Intel Xeon).", "HSE06 single point in VASP, 4 runs (154 atoms): 999 to 1,909 s each on 16 vCPUs (AMD EPYC, Intel Xeon)."]}